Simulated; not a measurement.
{"series": "Capture at the levels of Bi_Y in bixbyite Y₂O₃", "what_changes": "the charge", "about": "These values are gathered from the members' own records, and the series may have further members that aren't given here. A pair of members is compared in the methods that have both. The methods disagree on it if two put it in opposite orders, each by more than any stated margin, and it's otherwise too close to tell if one is within that margin. Signs are counted likewise. A percentage is null where the mean size is within the margin. Agreement between methods doesn't show that they're right.", "quantities": [{"quantity": "the level above the valence band, in eV", "methods_and_checks": ["DFT, in supercells of 120 to 224 sites, with the screened hybrid HSE06, r²SCAN with 1/ε∞ of exact exchange (DD-r²SCAN), the middle-range hybrid HISS and plain r²SCAN. Each has its own band edges and its own curves, along the line between the two charges' minima. A small v is a vacancy. HSE06's levels passed their lab check, missing 55 measured ones, mostly in Si, Ge and GaN, by 0.13 eV on average (10% of the gap), while HISS's and r²SCAN's failed it. HSE06's differences within a host missed by 0.14 eV, nearly their own mean size, its only three in oxides were about 0.4 eV too shallow, and no gate oxide or silicon nitride was checked."], "members": [{"member": "(+2/+1)", "note": "It lies on site 1 of Y's 2 kinds (6 O at a mean 2.28 Å in the crystal). +1 is never the stable charge.", "DD-r²SCAN": 2.68, "HISS": 2.59, "r²SCAN": 1.16}, {"member": "(+1/0)", "note": "It lies on site 1 of Y's 2 kinds (6 O at a mean 2.28 Å in the crystal). +1 is never the stable charge.", "HSE06": 1.65, "DD-r²SCAN": 2.34, "HISS": 2.15, "r²SCAN": 1.01}, {"member": "(0/-1)", "note": "It lies on site 1 of Y's 2 kinds (6 O at a mean 2.28 Å in the crystal). -1 is never the stable charge.", "HSE06": 4.77, "DD-r²SCAN": 5.43, "HISS": 5.4, "r²SCAN": 4.01}, {"member": "(-2/-3)", "note": "It lies on site 2 of Y's 2 kinds (6 O at a mean 2.28 Å in the crystal). -3 is never the stable charge. Its own record has further notes. It's outside the gap in HSE06 and r²SCAN.", "HSE06": 5.68, "DD-r²SCAN": 6.38, "HISS": 6.38, "r²SCAN": 4.89}, {"member": "(-3/-4)", "note": "It lies on site 1 of Y's 2 kinds (6 O at a mean 2.28 Å in the crystal). -3 is never the stable charge. Its own record has further notes. In Bi_Y(-4), Bi has left its site. The search for starts, in HSE06 or r²SCAN, met a state well under its own lowest Bi_Y(-4), at this charge or another, in which the host had rearranged further or another defect had formed. That state wasn't taken as a start.", "HSE06": 5.19, "DD-r²SCAN": 5.94, "HISS": 5.85, "r²SCAN": 4.45}]}, {"quantity": "the mean of the two charges' relaxation energies, in eV", "methods_and_checks": ["DFT, in supercells of 120 to 224 sites, with the screened hybrid HSE06, r²SCAN with 1/ε∞ of exact exchange (DD-r²SCAN), the middle-range hybrid HISS and plain r²SCAN. Each has its own band edges and its own curves, along the line between the two charges' minima. A small v is a vacancy. These missed their lab check: 20 in HSE06, mostly in GaN, were too large by 0.17 eV on average (53% of their mean), as an offset and not a factor, though changes within a host were good to 28%."], "members": [{"member": "(+2/+1)", "note": "It lies on site 1 of Y's 2 kinds (6 O at a mean 2.28 Å in the crystal). +1 is never the stable charge.", "HSE06": 1.33, "DD-r²SCAN": 1.44, "HISS": 1.5, "r²SCAN": 1.18}, {"member": "(+1/0)", "note": "It lies on site 1 of Y's 2 kinds (6 O at a mean 2.28 Å in the crystal). +1 is never the stable charge.", "HSE06": 1.03, "HISS": 1.16, "r²SCAN": 0.91}, {"member": "(0/-1)", "note": "It lies on site 1 of Y's 2 kinds (6 O at a mean 2.28 Å in the crystal). -1 is never the stable charge.", "DD-r²SCAN": 1.31, "HISS": 1.32, "r²SCAN": 1.15}, {"member": "(-2/-3)", "note": "It lies on site 2 of Y's 2 kinds (6 O at a mean 2.28 Å in the crystal). -3 is never the stable charge. Its own record has further notes. HSE06's, DD-r²SCAN's, HISS's and r²SCAN's rest on an extended curve.", "HSE06": 1.42, "DD-r²SCAN": 1.52, "HISS": 1.48, "r²SCAN": 1.35}, {"member": "(-3/-4)", "note": "It lies on site 1 of Y's 2 kinds (6 O at a mean 2.28 Å in the crystal). -3 is never the stable charge. Its own record has further notes. In Bi_Y(-4), Bi has left its site.", "HSE06": 1.06, "DD-r²SCAN": 1.09, "HISS": 1.12, "r²SCAN": 0.99}]}, {"quantity": "the classical barrier to capturing an electron, in eV, where the level is in the gap and the curves give one under 2.5", "methods_and_checks": ["DFT, in supercells of 120 to 224 sites, with the screened hybrid HSE06, r²SCAN with 1/ε∞ of exact exchange (DD-r²SCAN), the middle-range hybrid HISS and plain r²SCAN. Each has its own band edges and its own curves, along the line between the two charges' minima. A small v is a vacancy. These missed their lab check: half of 16 in HSE06 were 0.12 to 2.3 eV where the measured activation energy is under 0.09, so a high one doesn't show that the real capture is slow."], "members": [{"member": "(+2/+1)", "note": "It lies on site 1 of Y's 2 kinds (6 O at a mean 2.28 Å in the crystal). +1 is never the stable charge. HSE06's, DD-r²SCAN's, HISS's and r²SCAN's rest on an extended curve."}, {"member": "(+1/0)", "note": "It lies on site 1 of Y's 2 kinds (6 O at a mean 2.28 Å in the crystal). +1 is never the stable charge."}, {"member": "(0/-1)", "note": "It lies on site 1 of Y's 2 kinds (6 O at a mean 2.28 Å in the crystal). -1 is never the stable charge.", "HSE06": 0.01, "DD-r²SCAN": 0.01, "HISS": 0.01, "r²SCAN": 0.05}, {"member": "(-2/-3)", "note": "It lies on site 2 of Y's 2 kinds (6 O at a mean 2.28 Å in the crystal). -3 is never the stable charge. Its own record has further notes."}, {"member": "(-3/-4)", "note": "It lies on site 1 of Y's 2 kinds (6 O at a mean 2.28 Å in the crystal). -3 is never the stable charge. Its own record has further notes. In Bi_Y(-4), Bi has left its site.", "HSE06": 0.09, "DD-r²SCAN": 0.01, "HISS": 0.07}]}, {"quantity": "the classical barrier to capturing a hole, in eV, where the level is in the gap and the curves give one under 2.5", "methods_and_checks": ["DFT, in supercells of 120 to 224 sites, with the screened hybrid HSE06, r²SCAN with 1/ε∞ of exact exchange (DD-r²SCAN), the middle-range hybrid HISS and plain r²SCAN. Each has its own band edges and its own curves, along the line between the two charges' minima. A small v is a vacancy. These missed their lab check: half of 16 in HSE06 were 0.12 to 2.3 eV where the measured activation energy is under 0.09, so a high one doesn't show that the real capture is slow."], "members": [{"member": "(+2/+1)", "note": "It lies on site 1 of Y's 2 kinds (6 O at a mean 2.28 Å in the crystal). +1 is never the stable charge.", "r²SCAN": 0.0}, {"member": "(+1/0)", "note": "It lies on site 1 of Y's 2 kinds (6 O at a mean 2.28 Å in the crystal). +1 is never the stable charge. r²SCAN's rests on an extended curve.", "r²SCAN": 0.01}, {"member": "(0/-1)", "note": "It lies on site 1 of Y's 2 kinds (6 O at a mean 2.28 Å in the crystal). -1 is never the stable charge. HSE06's is over 2.5."}, {"member": "(-2/-3)", "note": "It lies on site 2 of Y's 2 kinds (6 O at a mean 2.28 Å in the crystal). -3 is never the stable charge. Its own record has further notes."}, {"member": "(-3/-4)", "note": "It lies on site 1 of Y's 2 kinds (6 O at a mean 2.28 Å in the crystal). -3 is never the stable charge. Its own record has further notes. In Bi_Y(-4), Bi has left its site. HSE06's is over 2.5."}]}]}